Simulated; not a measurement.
{"formula": "CsAuCl2", "space_group": "P6_3/mmc", "property": "relaxed structure and formation energy", "method": {"name": "r²SCAN+rVV10", "program": "our DFT code"}, "notes": ["A learned potential took the relaxation's first steps, and DFT finished it. No distortion of lower symmetry was looked for, except any that an order of spins or orbitals brings, so the crystal may be unstable against one.", "The values with spin–orbit coupling rest on a further run, with no atom moved. All the others leave it out. In our tests on six compounds, our DFT code and VASP differed by 0.01 eV per atom on average in the coupling's effect on the formation energy.", "The hull is built from a list of measured and predicted phases of these elements, in the same method. Most of those were relaxed by a learned potential and then loosely by DFT, which in a few left the potential's cell as it was.", "In our tests the cohesive energies of 22 transition metals missed by 0.4 eV per atom on average, and a compound carries its elements' errors in proportion.", "The formation energy is relative to bcc Cs, fcc Au and Cl₂ molecules.", "In our tests on compounds of Rh, Ir, Pd, Pt or Au with oxygen or a halogen, the gap in r²SCAN+rVV10 was typically 30 to 50% narrower than HSE06's, which may itself be too wide.", "With spin–orbit coupling a gap in r²SCAN+rVV10 is usually too narrow, so it needn't be nearer the real one than the gap without."], "structure": {"cell": {"a": 5.605, "c": 13.879}, "sites": [["Cs", "2a", 0, 0, 0], ["Au", "2c", "1/3", "2/3", 0.25], ["Cl", "4f", "1/3", "2/3", 0.0868]], "relaxed_in": "r²SCAN+rVV10", "before_relaxation": {"source": "a calculated one, made by putting other elements into a structure from the Materials Project or the Crystallography Open Database and relaxing it with the learned potential PET-OMat", "space_group": "P6_3/mmc", "cell": {"a": 5.721, "c": 14.382}, "sites": [["Cs", "2a", 0, 0, 0], ["Au", "2c", "1/3", "2/3", 0.25], ["Cl", "4f", "1/3", "2/3", 0.0916]]}}, "values": {"formation_energy_eV_per_atom": -1.243, "energy_above_hull_meV_per_atom": 167, "cohesive_energy_eV_per_atom": 3.05, "band_gap_eV": 3.94, "gap_is_direct": true, "least_direct_gap_eV": 3.94, "density_g_per_cm3": 3.52, "volume_Å3_per_atom": 47.2, "magnetic_order": "none", "formation_energy_with_spin_orbit_eV_per_atom": -1.227, "band_gap_with_spin_orbit_eV": 3.67, "least_direct_gap_with_spin_orbit_eV": 3.67, "dimensions_of_bonding": 3, "is_polar": false, "nearest_neighbours_Å": {"Au–Cl": 2.27, "Cs–Cl": 3.45}, "neighbours": {"Cs": "6 Cl at 3.45 Å", "Au": "2 Cl at 2.27 Å (180° apart)", "Cl": "1 Au at 2.27 Å and 3 Cs at 3.45 Å"}, "lowest_mixture_of_other_formulas": [{"formula": "CsAuCl3", "space_group": "I4/mmm", "share_of_atoms": 0.625, "formation_energy_eV_per_atom": -1.32, "structure_is_from": "the Materials Project"}, {"formula": "CsCl", "space_group": "Pm-3m", "share_of_atoms": 0.25, "formation_energy_eV_per_atom": -2.341, "structure_is_from": "the Materials Project"}, {"formula": "Au", "share_of_atoms": 0.125}], "energy_above_that_mixture_meV_per_atom": 167}, "notes_on_the_results": {"notes": ["No other structure of this formula was found to lie lower.", "No moments survive from a start with parallel spins.", "The band gap is direct, at Γ."], "on_the_method": {"known_error": "On compounds with a large volume per atom in our tests, it missed measured formation enthalpies by 0.06 eV per atom and volumes by 1.7% on average. Its competing phases and elements may have used any of our builds. Put on one zero, their energies agreed within 0.13 meV per atom in nine of ten, but about one magnetic run in fifty ended in another state."}}, "run_times": {"relaxation_and_ground_state": ["The learned potential PET-MAD, first guess at the structure, which DFT may not use (8 atoms): 15 s on 4 vCPUs (Intel Xeon).", "Our DFT code, r²SCAN+rVV10 single point, 2 runs (8 atoms): 10 s (32 k-points) and 14 s (50 k-points, spin-polarised) on 4 vCPUs (Intel Xeon).", "Our DFT code, r²SCAN+rVV10 relaxation, 2 runs (8 atoms): 13 s (32 k-points, 2 steps) and 22 s (50 k-points, 6 steps) on 4 vCPUs (Intel Xeon).", "Our DFT code, r²SCAN+rVV10 relaxation (8 atoms, 147 k-points, 2 steps): 7 s on 16 vCPUs (Intel Xeon).", "Our DFT code, r²SCAN+rVV10 single point with band energies, 2 runs (8 atoms, 32 k-points): 7 s (bands at 3 k-points) and 17 s (bands at 38 k-points) on 4 vCPUs (Intel Xeon).", "Our DFT code, r²SCAN+rVV10+SOC single point with band energies, 2 runs (8 atoms, 32 k-points): 8 s (bands at 9 k-points) and 9 s (with a search for the band edges over many further k-points) on 16 vCPUs (Intel Xeon).", "Together these used 13 vCPU-minutes."]}}